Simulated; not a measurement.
{"material": "amorphous Zn₆₇In₂₀Ga₁₃ oxide", "nominal_atomic_percent": {"Ga": 6.0, "In": 9.24, "O": 53.81, "Zn": 30.95}, "how_its_cells_were_made": "The learned potential PET-MAD-S 1.6 cooled 6 melts of about 102 atoms (starting temperature 2800 to 3300 K) at 61 to 73 K/ps, with its pressure corrected to DFT's, to 45% of their starting temperature, and then to 300 K in a few ps. VASP, in r²SCAN+rVV10 without spin, then relaxed each glass's atoms and volume at 0 K. Springs kept the hot anions from pairing. So fast a quench leaves more disorder than a real glass has, and the composition may really crystallise or unmix.", "cell": "Number 2 of 6. One cell's values scatter about the glass's.", "atoms_in_the_cell": {"Ga": 7, "In": 9, "O": 56, "Zn": 32}, "structure": {"method": "A learned potential's quench, last relaxed in r²SCAN+rVV10 by our DFT code.", "cubic_cell_side_angstrom": 10.831, "positions_angstrom": {"Ga": [[9.2, 5.76, 7.47], [8.76, 2.79, 7.25], [9.45, 7.29, 3.36], [2.03, 6.34, 8.83], [10.19, 8.04, 8.83], [7.21, 5.48, 2.75], [1.36, 1.84, 10.71]], "In": [[4.6, 0.53, 10.02], [1.0, 8.11, 6.2], [4.18, 4.05, 8.59], [3.96, 2.75, 4.19], [4.3, 8.24, 8.31], [10.48, 9.6, 0.86], [2.97, 0.42, 1.96], [2.7, 8.07, 0.94], [8.93, 3.22, 1.14]], "O": [[6.0, 7.79, 9.59], [10.61, 0.19, 5.06], [8.12, 8.29, 4.1], [5.28, 9.13, 3.87], [2.11, 4.56, 8.34], [1.21, 8.88, 10.6], [9.74, 7.58, 1.48], [9.96, 10.2, 2.7], [8.82, 1.83, 10.5], [7.68, 5.9, 6.53], [0.39, 6.53, 9.64], [3.95, 4.11, 2.5], [9.53, 4.92, 0.17], [2.63, 7.25, 7.28], [4.78, 1.19, 2.83], [6.05, 6.0, 4.12], [0.73, 4.76, 5.03], [9.22, 1.03, 7.57], [6.93, 0.4, 5.97], [7.07, 3.67, 2.19], [7.05, 9.76, 1.29], [1.77, 6.11, 1.76], [4.44, 7.23, 1.7], [8.59, 6.88, 8.97], [3.33, 7.11, 9.87], [4.56, 2.04, 8.35], [5.98, 1.85, 0.22], [2.07, 1.66, 3.49], [4.44, 4.59, 10.62], [10.41, 7.05, 7.16], [3.15, 6.77, 4.47], [9.76, 2.73, 2.9], [2.21, 9.33, 2.64], [1.61, 1.76, 6.7], [5.96, 3.16, 5.01], [8.83, 2.82, 5.41], [0.8, 0.67, 1.2], [3.17, 1.7, 0.21], [9.91, 4.12, 7.88], [5.08, 5.6, 7.47], [6.52, 10.72, 9.14], [7.45, 0.78, 3.43], [2.17, 9.57, 5.36], [3.52, 10.2, 8.49], [7.07, 2.98, 7.92], [0.25, 7.62, 4.2], [0.75, 0.91, 9.25], [6.91, 6.33, 1.16], [3.45, 3.96, 5.86], [4.18, 1.02, 5.58], [0.37, 9.39, 7.83], [8.95, 5.52, 3.38], [9.27, 9.41, 9.9], [1.12, 3.63, 0.13], [5.88, 8.36, 6.82], [4.12, 9.87, 0.68]], "Zn": [[2.05, 0.66, 5.11], [1.45, 6.01, 3.75], [6.42, 7.84, 4.91], [0.05, 4.37, 9.53], [9.65, 0.5, 9.4], [4.32, 5.93, 3.13], [0.11, 6.13, 0.84], [8.09, 9.83, 2.99], [5.61, 0.16, 4.44], [7.5, 2.67, 3.91], [1.59, 3.71, 6.41], [7.24, 9.24, 10.25], [3.28, 1.01, 7.33], [0.18, 0.48, 7.04], [3.59, 5.86, 6.11], [2.69, 4.45, 0.97], [6.44, 0.81, 1.75], [5.85, 2.0, 6.64], [6.25, 4.83, 5.86], [0.09, 1.24, 3.0], [6.6, 10.06, 7.37], [0.59, 9.56, 3.83], [5.46, 8.87, 1.89], [1.7, 10.03, 9.16], [3.42, 8.7, 4.15], [8.76, 0.67, 5.3], [5.26, 3.36, 1.18], [5.22, 6.42, 0.05], [7.15, 1.87, 9.49], [8.4, 6.52, 0.05], [9.99, 4.03, 4.33], [6.72, 6.84, 7.98]]}}, "density": {"method": "The volume that VASP's r²SCAN+rVV10 gave after the learned potential's quench.", "known_error": "It was 4% from the measured density (root mean square) in 45 oxide glasses and dense films.", "g_per_cm3": 5.89}, "thermal_conductivity": {"method": "Calculated by the harmonic theory of Allen and Feldman, in r²SCAN+rVV10 without spin, by our plane-wave PAW DFT code. That relaxed the cell's atoms again at its volume, to 0.003 eV/Å, and found its force constants by perturbation theory, at 500 eV and Γ. They were interpolated to 4×4×4 wavevectors, with the long-ranged forces of the Born charges. A mode's diffusivity sums its couplings to the others by the heat flux, and we gave that sum's delta function a Gaussian's standard deviation of 0.9 meV, which is four spacings of the lower half of the modes. The modes have Bose–Einstein statistics, and the structure is frozen at every temperature. Anharmonicity, the long free paths of sound waves, any electrons' heat and a film's interfaces are left out.", "known_error": "It usually reads low, and it failed its check on films. For about 55 bulk oxide glasses at room temperature, it gave a median 0.8 of the measured value, and 0.65 to 1.1 for eight in ten. About a quarter of those were measured as diffusivities, which we multiplied by our own heat capacities. For 19 oxide and nitride films the median was 0.8 too, but that range was 0.5 to 1.6, and it predicted the changes between one laboratory's films no better than assuming none. In–Zn and In–Ga–Zn oxides read 0.45 to 0.75, and no oxide of Hf or Zr could be checked. Other temperatures are nearly unchecked, and the cold values can be much lower still, as Si₃N₄'s was at 100 K.", "at_300_k_w_per_m_k": 0.804, "along_x_y_and_z_at_300_k_w_per_m_k": [0.823, 0.746, 0.844], "by_temperature_w_per_m_k": {"100 K": 0.489, "150 K": 0.621, "200 K": 0.708, "250 K": 0.765, "300 K": 0.804, "400 K": 0.85, "500 K": 0.875, "600 K": 0.89}}, "dielectric_response": {"method": "Perturbation theory in r²SCAN+rVV10 by our DFT code, on a shifted 2×2×2 mesh, with the ions' part from the harmonic modes at Γ. One soft mode can dominate that part in a cell.", "known_error": "These weren't themselves checked against measurements. In 356 oxide cells both constants were a median 2% above those of a method in VASP, whose static constant erred by about 25% against measured oxides. That one was 1.6 to 1.8 times too high for five of nine films with much La or Zr, and only 0.4 to 0.6 of the four highest measured constants, those of Nb₂O₅, SrTa₂O₆, LaLuO₃ and a bismuth borate.", "electronic_dielectric_constant": 4.27, "static_dielectric_constant": 14.0, "mean_born_charges_e": {"Ga": 2.83, "In": 3.17, "O": -2.08, "Zn": 2.13}}, "run_times": ["r²SCAN+rVV10 relaxation, perturbation theory with a field and Allen–Feldman sums in our DFT code (104 atoms): 678 s on 16 vCPUs (AMD EPYC)."]}